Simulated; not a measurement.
{"what": "The passage of one Cu atom through monolayer h-BN with a 21.8° tilt boundary of pentagons and heptagons, with N–N bonds.", "series": ["Metals through monolayer h-BN with a 21.8° tilt boundary of pentagons and heptagons, with N–N bonds (the metal changes)", "Cu through openings in monolayer h-BN (the opening changes)"], "method": "Plane-wave PAW DFT in our DFT code, with a smooth cutoff about 510 eV, Gaussian smearing of 0.01 eV, a dipole correction and a search for lower electronic states at each minimum and top. Structures, and every value that names no other method, are from r²SCAN+rVV10 on Γ alone, at its own lattice constant. The values of HSE06+rVV10, rev-vdW-DF2, RPBE are single points at those structures, and not their own minima or saddles. HSE06's rVV10 has our DFT code's own fitted damping. RPBE has no dispersion. The periodic cell is neutral, with one guest, and the sheet free-standing, with no substrate, metal film or field. Energies are static, with no zero-point or thermal terms, and with collinear spin and no spin–orbit coupling.", "search": "The learned potential PET-MAD-S 1.6 proposed the structures: it dropped the atom on up to ten spots of each face (or of one, where they're alike) and put it at 16 random places in the sheet, all within 2.3 Å of the defect's middle, and relaxed 13 ways through, of which 2 had their minima relaxed in DFT. The minima and tops given here were then relaxed in r²SCAN+rVV10, with every atom free and the cell fixed, the tops by a climbing elastic band. The atom was also dropped into the widest channel in r²SCAN+rVV10 itself. The path is the lowest over all those hops, which may be joined through copies by symmetry. Hops that looked far lower than the highest weren't climbed. No path was tried on which the atom stays behind in place of one of the sheet's, so a lower route may exist.", "lab_check": "The barriers are unchecked, as we found no measured one for a metal's passage through a known opening. Against related measurements, mostly on supported sheets or bulk crystals, r²SCAN+rVV10 missed two of our marks. Taking a top under the free atom's energy plus 0.3 eV as passable, it gave 4 of 5 reported outcomes (3 of them inferred with DFT's help), but not the only one that was blocked, Au at bilayer silica. For K on graphene it gave a binding 46% (0.46 eV) stronger, and a height just over 7% lower, than those on graphite, against marks of 25% and 7%. It met our marks on 6 bond lengths in graphene's holes (1.2% off on average; 4 are EXAFS fits of N-doped carbon powders) and on adatoms' sites and magnetism (5 of 6 right, but not Co's site).", "known_errors": "The search can miss a lower path or minimum. A second one, with other random starts and twice the effort, moved 5 of 58 random cases' barriers by over 0.1 eV: one down by 0.4 eV (53%), and four up by 8 to 14%. Another learned potential led DFT to a barrier over 0.1 eV lower in 2 of 27 (by 4 to 5%), and to such a deeper minimum in 1 of 28 (by 7% of its binding). Cells about twice as large moved 10 barriers by 0.05 eV on average (1.5% of their mean, but 45% of the smallest), and their binding energies by up to 7%, though the cases that depend most on the k-mesh weren't among them. In 4 cases VASP, on the same structures, differed by up to 0.02 eV in the barrier (at most 8%) and up to 0.13 eV in the binding energy (29% of that one).", "definitions": "A minimum counts if the guest has pulled none of the sheet's atoms from its place and lies within 3.1 Å of the defect's axis, or else only where no other was found. A landing is the lowest such one that an atom dropped from that side relaxed into, which can lie within the sheet, or at which the proposed paths stopped at over 0.5 Å from the middle on that side, if the way from there has the same top. A barrier is the path's top over that landing, so it leaves out the energy to get away again afterwards. The binding energy is the free atom's and the empty sheet's, less that of the deepest minimum that counts, which needn't lie on the path. A height is over the sheet's middle plane, as that lies about the atom. The solid metal is fcc Cu.", "empty_sheet": {"cell": "B48N48", "unstrained_lattice_constant_A": 2.499, "faces_are_alike": false, "widest_straight_channel_radius_to_the_nuclei_A": 1.58, "buckling_A": 2.12, "cell_moment_muB": {"r²SCAN+rVV10": 0.0, "HSE06+rVV10": 0.0, "rev-vdW-DF2": 0.0, "RPBE": 0.0}, "highest_filled_and_lowest_empty_level_from_the_upper_vacuum_eV": {"r²SCAN+rVV10": [-5.38, -2.06], "HSE06+rVV10": [-5.95, -1.81]}, "about": "The cell holds two opposed boundaries, 9.7 Å apart, and its sides were relaxed before the guest came. The second has the other element's like bonds, and the levels can be its."}, "free_atom_moment_muB": {"r²SCAN+rVV10": 1.0, "HSE06+rVV10": 1.0, "rev-vdW-DF2": 1.0, "RPBE": 1.0}, "energies": {"barrier_from_above_eV": {"r²SCAN+rVV10": 1.69, "HSE06+rVV10": 2.52, "rev-vdW-DF2": 1.86, "RPBE": 1.66}, "barrier_from_below_eV": {"r²SCAN+rVV10": 1.91, "HSE06+rVV10": 2.36, "rev-vdW-DF2": 1.97, "RPBE": 2.06}, "binding_energy_eV": {"r²SCAN+rVV10": 0.86, "HSE06+rVV10": 0.14, "rev-vdW-DF2": 0.52, "RPBE": 0.33}, "top_over_the_free_atom_eV": {"r²SCAN+rVV10": 1.05, "HSE06+rVV10": 2.22, "rev-vdW-DF2": 1.45, "RPBE": 1.72}, "deepest_minimum_over_the_solid_metal_eV": {"r²SCAN+rVV10": 3.28}, "top_over_the_solid_metal_eV": {"r²SCAN+rVV10": 5.19}, "deepest_minimum_over_an_adatom_on_the_perfect_sheet_eV": {"r²SCAN+rVV10": -0.28, "HSE06+rVV10": 0.11, "rev-vdW-DF2": -0.17, "RPBE": -0.45}, "top_over_an_adatom_on_the_perfect_sheet_eV": {"r²SCAN+rVV10": 1.63, "HSE06+rVV10": 2.48, "rev-vdW-DF2": 1.8, "RPBE": 1.61}}, "agreement": {"barrier_from_above": "The 4 functionals span 0.86 eV (51% of r²SCAN+rVV10's value), and agree on the sign.", "binding_energy": "The 4 functionals span 0.72 eV (84% of r²SCAN+rVV10's value), and agree on the sign.", "top_over_the_free_atom": "The 4 functionals span 1.17 eV (111% of r²SCAN+rVV10's value), and agree on the sign."}, "rates": {"about": "log₁₀ of the passages a second of an atom at the upper landing, by Arrhenius's law with an assumed, and not calculated, attempt frequency of 10¹³ per second. It leaves out getting away on the far side, and the atom's leaving by easier ways.", "at_100_C": {"r²SCAN+rVV10": -9.8, "HSE06+rVV10": -21.0, "rev-vdW-DF2": -12.1, "RPBE": -9.4, "spread_in_decades": 11.6}, "at_400_C": {"r²SCAN+rVV10": 0.3, "HSE06+rVV10": -5.9, "rev-vdW-DF2": -0.9, "RPBE": 0.6, "spread_in_decades": 6.4}}, "landing_from_above": {"height_A": 2.13, "nearest_neighbours_A": {"N": [2.08]}, "guest_hirshfeld_moment_muB": 0.82, "guest_bader_charge_e": 0.0, "largest_move_of_a_sheet_atom_A": 0.03, "cell_moment_muB": {"r²SCAN+rVV10": 1.0, "HSE06+rVV10": 1.0, "rev-vdW-DF2": 1.0, "RPBE": 1.0}, "highest_filled_and_lowest_empty_level_from_the_upper_vacuum_eV": {"r²SCAN+rVV10": [-4.16, -2.6], "HSE06+rVV10": [-4.13, -2.28]}}, "landing_from_below": {"height_A": -1.85, "nearest_neighbours_A": {"N": [1.8, 1.8]}, "guest_hirshfeld_moment_muB": 0.41, "guest_bader_charge_e": 0.81, "sheet_bonds_opened": ["N–N from 1.43 to 2.61 Å"], "largest_move_of_a_sheet_atom_A": 1.17, "cell_moment_muB": {"r²SCAN+rVV10": 1.0, "HSE06+rVV10": 1.0, "rev-vdW-DF2": 1.0, "RPBE": 1.0}, "highest_filled_and_lowest_empty_level_from_the_upper_vacuum_eV": {"r²SCAN+rVV10": [-5.03, -3.78], "HSE06+rVV10": [-5.91, -3.35]}}, "top_of_the_path": {"height_A": 0.49, "nearest_neighbours_A": {"N": [1.8, 1.86, 1.95], "B": [2.01, 2.04]}, "guest_hirshfeld_moment_muB": 0.24, "guest_bader_charge_e": 0.72, "sheet_bonds_opened": ["N–N from 1.43 to 2.66 Å", "B–N from 1.48 to 2.28 Å"], "largest_move_of_a_sheet_atom_A": 1.24, "cell_moment_muB": {"r²SCAN+rVV10": 1.0, "HSE06+rVV10": 1.0, "rev-vdW-DF2": 1.0, "RPBE": 1.0}, "highest_filled_and_lowest_empty_level_from_the_upper_vacuum_eV": {"r²SCAN+rVV10": [-5.38, -4.34], "HSE06+rVV10": [-6.03, -4.06]}, "energy_of_bending_the_sheet_alone_eV": 6.73}, "path": {"about": "From above to below, in r²SCAN+rVV10. Energies count from the landing from above, and the images' include the smearing's entropy.", "steps": [{"minimum_eV": 0.0, "height_A": 2.13, "nearest_neighbours_A": {"N": [2.08]}}, {"hop": "climbed", "top_eV": 1.48, "images_height_A": [2.13, 2.12, 2.23, 2.17, 1.93, 1.2, 1.2], "images_eV": [0.0, 0.02, 0.18, 0.16, 1.48, 0.74, 0.71], "images_cell_moment_muB": [1.0, 1.0, 1.0, 1.0, 1.0, 1.0, 1.0]}, {"minimum_eV": 0.71, "height_A": 1.2, "nearest_neighbours_A": {"N": [1.8, 2.03, 2.09], "B": [2.07]}}, {"hop": "climbed", "top_eV": 1.69, "images_height_A": [1.2, 1.16, 0.49, -0.14, -0.78], "images_eV": [0.71, 0.79, 1.69, 1.54, 1.48], "images_cell_moment_muB": [1.0, 1.0, 1.0, 1.0, 1.0]}, {"minimum_eV": 1.48, "height_A": -0.78, "nearest_neighbours_A": {"N": [1.86, 1.88, 1.9], "B": [2.0, 2.14]}}, {"hop": "climbed", "top_eV": 1.49, "images_height_A": [-0.78, -0.89, -1.38, -1.8, -1.85], "images_eV": [1.48, 1.49, 0.5, -0.16, -0.22], "images_cell_moment_muB": [1.0, 1.0, 1.0, 1.0, 1.0]}, {"minimum_eV": -0.22, "height_A": -1.85, "nearest_neighbours_A": {"N": [1.8, 1.8]}}], "crosses_this_far_from_the_axis_A": 0.5, "higher_paths_tops_eV": [2.05]}, "structures": {"about": "Cartesian positions in Å, from r²SCAN+rVV10, of the guest and of 24 of the sheet's atoms about its way.", "cell": [[13.253, 0.0, 0.0], [0.0, 19.338, 0.0], [0.0, 0.0, 14.0]], "empty": ["N -3.33 2.40 -0.68", "B -2.83 1.11 -0.91", "N -1.46 0.71 -0.86", "N 0.97 1.36 -0.62", "B -0.44 1.68 -0.63", "N -0.94 3.06 -0.43", "B -2.35 3.40 -0.40", "B 1.88 2.52 -0.53", "B 3.79 -1.11 -0.91", "B -2.35 -3.40 -0.40", "N -0.94 -3.06 -0.43", "N 2.93 0.00 -1.04", "B 3.79 1.11 -0.91", "B -0.01 -4.13 -0.19", "N -1.46 -0.71 -0.86", "B -0.44 -1.68 -0.63", "N 0.97 -1.36 -0.62", "B 1.54 0.00 -0.78", "N 1.41 -3.86 -0.24", "B 1.88 -2.52 -0.53", "N 3.30 -2.40 -0.68", "N -3.33 -2.40 -0.68", "B -2.83 -1.11 -0.91", "N -3.70 0.00 -1.04"], "landing_from_above": ["Cu 1.07 -1.08 1.46", "N -3.33 2.39 -0.66", "B -2.84 1.11 -0.90", "N -1.46 0.71 -0.86", "N 0.97 1.38 -0.65", "B -0.45 1.69 -0.64", "N -0.94 3.06 -0.43", "B -2.35 3.40 -0.39", "B 1.88 2.53 -0.55", "B 3.79 -1.10 -0.91", "B -2.35 -3.41 -0.42", "N -0.94 -3.06 -0.45", "N 2.93 0.00 -1.06", "B 3.80 1.11 -0.92", "B -0.01 -4.14 -0.20", "N -1.46 -0.71 -0.89", "B -0.46 -1.69 -0.63", "N 0.96 -1.36 -0.59", "B 1.54 0.03 -0.77", "N 1.41 -3.86 -0.26", "B 1.89 -2.54 -0.51", "N 3.30 -2.40 -0.69", "N -3.33 -2.40 -0.70", "B -2.84 -1.11 -0.93", "N -3.70 0.00 -1.04"], "landing_from_below": ["Cu -0.94 0.01 -2.99", "N -3.31 2.36 -0.64", "B -2.81 1.21 -1.35", "N -1.47 1.31 -1.86", "N 0.91 1.40 -0.89", "B -0.48 1.89 -1.02", "N -0.94 3.10 -0.35", "B -2.36 3.38 -0.29", "B 1.85 2.53 -0.61", "B 3.78 -1.10 -0.98", "B -2.36 -3.39 -0.32", "N -0.94 -3.10 -0.38", "N 2.91 0.00 -1.13", "B 3.78 1.11 -0.97", "B 0.00 -4.14 -0.09", "N -1.47 -1.30 -1.88", "B -0.48 -1.89 -1.04", "N 0.91 -1.40 -0.90", "B 1.47 0.00 -1.01", "N 1.40 -3.85 -0.24", "B 1.85 -2.53 -0.63", "N 3.29 -2.40 -0.74", "N -3.31 -2.36 -0.67", "B -2.81 -1.21 -1.36", "N -3.62 0.00 -1.38"], "top_of_the_path": ["Cu -0.25 -0.54 -0.61", "N -3.26 2.36 -0.31", "B -2.70 1.05 -0.49", "N -1.30 0.88 -0.25", "N 0.99 1.67 -0.84", "B -0.42 1.94 -0.51", "N -0.92 3.28 -0.40", "B -2.34 3.47 -0.19", "B 1.94 2.76 -0.65", "B 3.72 -1.09 -0.91", "B -2.44 -3.63 -1.02", "N -1.03 -3.51 -1.36", "N 2.89 0.08 -0.98", "B 3.80 1.17 -0.81", "B -0.04 -4.42 -0.84", "N -1.52 -1.16 -1.95", "B -0.56 -2.20 -1.75", "N 0.83 -1.76 -1.49", "B 1.52 0.35 -0.96", "N 1.38 -4.09 -0.83", "B 1.82 -2.73 -1.07", "N 3.24 -2.42 -0.89", "N -3.38 -2.52 -1.13", "B -2.82 -1.21 -1.35", "N -3.56 -0.05 -0.87"]}, "run_times": ["relaxation with r²SCAN+rVV10 in our DFT code (2 atoms): 4 s on 8 vCPUs (AMD EPYC).", "starting structures, relaxed by the learned potential PET-MAD-S 1.6 (96 atoms): 104 s on 4 vCPUs (AMD EPYC).", "relaxation with r²SCAN+rVV10 in our DFT code (96 atoms): 42 s on 16 vCPUs (AMD EPYC).", "r²SCAN+rVV10 relaxations in our DFT code, with searches for lower electronic states, 17 runs (96 to 97 atoms): 32 to 256 s each on 16 vCPUs (AMD EPYC).", "a search for resting places and paths, by the learned potential PET-MAD-S 1.6 (97 atoms): 1,669 s on 8 vCPUs (AMD EPYC).", "r²SCAN+rVV10 climbing elastic band in our DFT code, with a search for lower electronic states at its top, 5 runs (97 atoms): 449 to 1,169 s each on 16 vCPUs (AMD EPYC).", "single points in our DFT code, with searches for lower electronic states, by r²SCAN+rVV10, rev-vdW-DF2, RPBE, 5 runs (1 to 97 atoms): 37 to 198 s each on 16 vCPUs (AMD EPYC).", "HSE06+rVV10 single point in our DFT code, started from r²SCAN+rVV10's, with searches for lower electronic states, 5 runs (1 to 97 atoms): 18 to 30 s each on one H200.", "single points in our DFT code, with searches for lower electronic states, by r²SCAN+rVV10 (96 atoms): 52 s on 16 vCPUs (AMD EPYC).", "r²SCAN+rVV10 relaxation of the solid metal in our DFT code (1 atoms): 9 s on 8 vCPUs (AMD EPYC)."]}